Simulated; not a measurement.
{"formula": "LaTa3O9", "space_group": "Pnma", "property": "point defect", "of": {"defect": "Zr on La's site"}, "method": {"name": "r²SCAN supercell at one k-point, searched from several starting structures in PBEsol, corrected for its size, and set against HSE06's band edges", "program": "VASP 6.6.1, with our DFT code for the band edges and the permittivity, and pydefect 0.10.1 for the correction", "known_error": "Twenty donors' levels were 0.15 eV from measured ones on average, but the seven deeper than 0.1 eV were 0.4 off and the worst 1.4; formation energies were 0.5 eV off for Schottky and Frenkel pairs, nearly all in halides, and a like calculation of neutral oxygen vacancies was 0.8 eV off."}, "notes": ["Only the nearest neighbours are listed, so longer bonds may be left out. In such a compound of Ta, HSE06's gap may be too wide as well as too narrow, and the levels' depths err with it. The edges' error also passes into the formation energies of charged states, and of those with a shallow or localised carrier.", "The remaining notes are on the crystal's structure and ground state.", "In a wide-gap oxide of Ti, V, Nb, Ta, Mo or W, the gap in r²SCAN is typically 0 to 15% below the measured edge of absorption, by our tests."], "caution": "Some of these results are doubtful; see the notes after them.", "values": {"host_band_gap_eV": 4.29, "stable_charges": [1, 0], "further_charges_may_be_stable": true, "transition_levels": [{"charges": "+1/0", "above_valence_band_eV": null, "below_conduction_band_eV": null}], "formation_energy_with_fermi_level_at_valence_band_top_eV": {"+1": -2.25, "0": null}, "formation_energy_with_fermi_level_in_mid_gap_eV": -0.1, "growth_for_these_energies": {"favours_the_defect": "most", "chemical_potentials_from_elements_at_0_K_eV": {"Zr": -2.54, "La": -3.71}, "in_equilibrium_with": ["solid LaTa₇O₁₉ from the Materials Project", "solid Ta₄O₅ (structure by analogy)", "solid LaZrTa₃O₁₁ from the Materials Project"]}, "unpaired_electrons": {"+1": 0, "0": 1}}, "structure": {"cell": {"a": 6.589, "b": 7.685, "c": 12.528}, "sites": [["La", "4c", 0.0486, 0.25, 0.5231], ["Ta", "4a", 0, 0, 0], ["Ta", "8d", 0.2188, 0.0022, 0.2836], ["O", "4c", 0.1918, 0.25, 0.3186], ["O", "4c", 0.2938, 0.25, 0.7959], ["O", "4c", 0.4364, 0.25, 0.5204], ["O", "8d", 0.0271, 0.0327, 0.1565], ["O", "8d", 0.0899, 0.017, 0.6657], ["O", "8d", 0.2165, 0.5278, 0.4568]], "relaxed_in": "r²SCAN", "starting_structure": "a measured one from the Crystallography Open Database"}, "ground_state": {"method": "r²SCAN", "program": "our DFT code", "energy_above_hull_meV_per_atom": 0, "magnetic_order": "none"}, "notes_on_the_results": {"notes": ["Charges from +1 to −1 were calculated, in a supercell of 104 atoms whose images lie 10.1 Å apart. There, at one mean-value k-point, away from Γ, VASP relaxed twelve defect structures with PBEsol, and then, with r²SCAN, the best at each charge that the defect held. A relaxation stops, often at its first step in the second functional, once it is predicted to gain under 4 meV more in the first or 8 meV in the second, and that gain is counted. One that runs out of steps may have up to 50 meV left. The size correction (after Kumagai and Oba) uses a static permittivity taken as 30 to over 200 by axis. In our DFT code's perturbation theory with r²SCAN a polar vibration is too near zero in frequency to fix the permittivity, and that vibration is taken as real and very soft.", "Aligned by the mean electrostatic potential, HSE06's valence-band top lies 0.69 eV below r²SCAN's, and its conduction-band bottom 0.33 eV above r²SCAN's, whose gap is 3.28 eV with the supercell's settings. These values leave out spin–orbit coupling, which narrows the ground state's gap by 0.03 eV. Unless it is said below, a deep level stays put while those edges move, so its depth changes by that edge's shift.", "It isn't known whether the defect can turn negative.", "At a charge of +1, it has 8 O at 2.13 to 2.68 Å, where La had 9 O at 2.46 to 2.82 Å (of which 1 O is now 3.07 Å away), and lies 0.3 Å off the site. At a charge of 0 the defect has the localised electron. 38% of its orbital is on one Ta, with 27% in all on two more Ta nearby. The first Ta's 6 bonds to O, of 1.96 to 2.01 Å, change by between −0.01 and +0.03 Å.", "The following capture's numbers are only for information, and aren't settled, since the energy of one of its two charges isn't. At a charge of 0 the defect can capture a hole from the valence-band top, which frees 4.11 eV. The atoms then move, by 1.4 amu^½ Å in mass-weighted distance, and give 0.47 eV to phonons, so the emission peaks at 3.64 eV. Of that relaxation, 0.26 eV is the correction for the cell's size, mostly for the ions' polarisation beyond it. The motion and its forces are only those within the cell. By the forces that set off that motion, the phonons' mean energy is 78 meV, and so the Huang–Rhys factor is 6.0. That makes the band 0.45 eV wide at half its height in the cold, and 0.47 eV at 300 K. The two states' parabolas cross 7.0 eV up, which is the classical barrier to capture without light. Any error in HSE06's gap passes into these energies.", "Where Zr has a partly filled d or f shell, its levels are less sure, since r²SCAN misplaces such a shell. At a charge of −1 the extra electrons spread widely from each of the search's usual starting structures that settled in PBEsol, whose conduction band lies too low. A DX centre isn't ruled out.", "At a charge of 0 the electron is loosely trapped. In our tests such ones came out up to 1.1 eV deeper than in HSE06, so that charge's energy and levels aren't settled.", "These numbers aren't settled, and are only for information. With the Fermi level at the valence-band top, the formation energy came out at 1.86 eV at a charge of 0. A localised carrier's energy is from an orbital of the distorted cell without it, and moves with its band edge from r²SCAN to HSE06. Counted from the valence-band top, the runs put the level (+1/0) at 4.11 eV.", "O₂ is taken as no richer than at 1000 K and 1 bar, and all else is at 0 K. With the Fermi level less than 2.25 eV above the valence-band top its energy is below zero, so it would form until it had pushed the Fermi level back.", "Another form of this crystal is 4 meV per atom lower, so this one may be unstable to a distortion that this supercell can't hold."]}, "run_times": {"this_property": ["Our DFT code, r²SCAN single point (52 atoms, 18 k-points): 13 s on 16 vCPUs (AMD EPYC).", "Our DFT code, HSE06 single point (52 atoms, 8 k-points): 3.9 min on 16 vCPUs (AMD EPYC).", "Our DFT code, r²SCAN single point with band energies (52 atoms, 32 k-points, bands at 4 k-points): 14 s on 16 vCPUs (AMD EPYC).", "Our DFT code, r²SCAN DFPT Γ-point phonons, permittivity and Born charges with their ground state (52 atoms, 18 k-points, further k-points of its own for the field's response): 5.3 min on 16 vCPUs (AMD EPYC).", "Our DFT code, r²SCAN DFPT Γ-point phonons with their ground state (52 atoms, 72 k-points): 11 min on 16 vCPUs (AMD EPYC).", "pydefect, finite-size charge corrections, 22 runs: 2 to 5 s each on 4 vCPUs (AMD EPYC), summing to 80 s.", "Its runs, timed or not, include those on the perfect crystal, and any on an element, but not those behind its hull of competing phases."]}}